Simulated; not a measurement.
{"film": "amorphous GeO₂", "guest": "Fe", "method": "Plane-wave PAW DFT in our DFT code, at Γ, in fixed periodic cells with one added atom of the guest. Many starts were proposed by a learned potential, and r²SCAN found every structure here, with a cutoff of 330 eV, coarse grids and a held total spin. Energies are single points at those structures, with a free spin and the program's search for lower electronic states, in r²SCAN, r²SCAN+rVV10 and PBEsol at 570 eV, and in HSE06 and DD-PBE0 at 510 eV. (The cutoffs are smooth, and the program's warnings quote their upper ends, 10% higher.) Another method may prefer another site, spin or path than r²SCAN's. DD-PBE0 is PBE0 with 1/ε∞ of exact exchange, here 0.4. A full shell with a wide gap was tested for a magnetic state only in r²SCAN. There is no spin–orbit coupling, and no thermal or zero-point term. A cell's highest filled and lowest empty Kohn–Sham levels are given where they lie at the guest, shifted for its images, which can put them outside the gap.", "cells": "The film is modelled by 6 periodic cells, with no surface, which were chosen from 11 for a low energy and a wide gap. First the learned potential PET-MAD-S 1.6 quenched them from the melt at a median rate of about 60 K/ps, with springs to keep hot anions from pairing. r²SCAN, in an earlier build of our DFT code, then aged each by keeping whichever of over 100 local disturbances lowered it, and r²SCAN+rVV10 relaxed it to zero stress. This record uses 2 of them.", "check_against_measurements": "We found no measured energy of solution or charge level to check these against. Ten ions' bonds in silica, two silicate glasses and As₂Se₃ were a mean of 3.7% from those in X-ray absorption, and mostly too long, which missed our mark of 3%. The measured ions have compensating charges nearby, which these lack, and six are in a glass of another composition.", "known_errors": "Cells scatter by a median 0.14 eV, and in 10 trials another seed's first search moved the stablest energy by a mean of 0.15 eV (each about 6% of a typical one), and at worst by 0.65 eV. In cells four times as large, 9 energies at charge +1 moved by a mean of 0.02 eV (about 1%), 16 at +2 by 0.10 eV (2%), and 10 at higher charges by 0.25 eV (5%), and at worst by 0.53 eV. About a tenth of charged sites have a potential that is centred away from the guest, and can be further off. VASP's r²SCAN, at the same structures, differed from 21 energies of solution by a mean of 0.04 eV (1.5%). A search twice as hard found a site over 0.1 eV lower for 16 of 81 charges, and ended that much higher for 3. Real films have rarer and deeper sites, and other defects, than a few small cells do, and their density may differ.", "film_alone": {"atoms_in_a_cell": {"Ge": 36, "O": 72}, "density_g_per_cm3": 3.45, "r²SCAN_permittivity_at_Γ_as_a_median_of_three_cells": {"static": 5.12, "optical": 2.5}, "gap_at_Γ_eV": {"r²SCAN": 4.08, "r²SCAN+rVV10": 4.04, "PBEsol": 3.39, "HSE06": 5.33, "DD-PBE0": 7.73}}, "definitions": "An energy of solution is that of moving one atom from its own crystal (ferromagnetic bcc Fe, relaxed in each semilocal method on a dense mesh), or from the vacuum, to the lowest site found in a cell. Any electrons go to or from the middle of that method's gap. A real contact sets another Fermi level, and each eV higher adds the charge × 1 eV, so a negative energy needn't mean that the metal dissolves. A charge is the whole cell's, and needn't be the guest's oxidation state. Its images are corrected by Kumagai and Oba's scheme. Charges from −1 to +3 were tried. A learned potential relaxed over 100 starts in a cell, in its voids and its bonds, and at each charge r²SCAN relaxed the lowest few and some others. The guest replaces no atom, so a slow reaction with the film could end lower. A charge has values only if r²SCAN leaves no loose electron, hole or spin in the film in at least half of the cells, though the film's own bonds may take up or give a pair of electrons. A level under 0 or over the gap lies in a band. Two of the film's atoms count as bonded up to 0.33 Å over their covalent radii's sum, unless both are Si, Ge, B or P and they share two or more N, O or C neighbours. A bond is listed as broken or made only if their distance also changes by over 0.5 Å, and a metal's contacts with metals, Si or Ge aren't listed.", "stablest_charge_at_mid-gap": {"r²SCAN": "+1", "r²SCAN+rVV10": "+1", "PBEsol": "+1", "HSE06": "+2", "DD-PBE0": "+2"}, "its_mean_energy_of_solution_eV": {"from_its_crystal": {"r²SCAN": -0.33, "r²SCAN+rVV10": -0.36, "PBEsol": 0.42}, "from_the_free_atom": {"r²SCAN": -4.96, "r²SCAN+rVV10": -5.25, "PBEsol": -5.24, "HSE06": -4.83, "DD-PBE0": -5.32}}, "references'_moments_μB": {"the_free_atom": 4.0, "an_atom_of_its_crystal": {"r²SCAN": 2.6, "r²SCAN+rVV10": 2.6, "PBEsol": 2.1}}, "mean_charge_levels_over_the_valence_edge_eV": {"r²SCAN": {"+3/+2": 0.58, "+2/+1": 1.83, "+1/0": 2.51}, "r²SCAN+rVV10": {"+3/+2": 0.6, "+2/+1": 1.84, "+1/0": 2.51}, "PBEsol": {"+3/+2": 0.51, "+2/+1": 1.39, "+1/0": 2.3}, "HSE06": {"+3/+2": 1.02, "+2/0": 3.12}, "DD-PBE0": {"+3/+2": 2.19, "+2/0": 4.64}}, "methods_agree_on": {"the_stablest_charge": false, "the_sign_from_its_crystal": false, "the_sign_from_the_free_atom": true}, "by_charge": {"0": {"mean_from_its_crystal_eV": {"r²SCAN": 0.13, "r²SCAN+rVV10": 0.13, "PBEsol": 1.03}, "mean_from_the_free_atom_eV": {"r²SCAN": -4.49, "r²SCAN+rVV10": -4.76, "PBEsol": -4.63, "HSE06": -3.92, "DD-PBE0": -3.76}, "r²SCAN_lowest_sites": {"cell 1": {"from_its_crystal_eV": 0.08, "the_same_in_VASP_6.6.1_eV": 0.05, "film's_bonds_changed": {"broken": {"Ge–O": 1}}, "neighbours_Å": "O 1.83, O 2.04, O 2.05, O 2.18", "guest's_Bader_charge_e": 1.43, "cell's_moment_μB": 4.0, "guest's_Hirshfeld_moment_μB": 3.59, "highest_filled_level": {"over_the_film's_valence_edge_eV": 3.25, "share_on_the_guest": 0.9}, "atoms_within_3.6_Å_of_the_guest_xyz": "O 0.48 1.61 -0.72; O -0.61 -1.84 0.64; O -1.72 0.42 1.04; O 1.91 -0.58 0.89; Ge -1.66 -1.15 2.20; O 1.28 -1.10 -2.47; O -0.07 -0.61 2.94; Ge 0.31 2.13 -2.33; Ge 1.48 -1.21 2.55; Ge -0.84 -3.33 -0.23; Ge -3.06 1.51 0.77; O -1.21 1.50 -2.94; Ge 3.54 -0.04 0.47"}, "cell 2": {"from_its_crystal_eV": 0.19, "film's_bonds_changed": {"broken": {"Ge–O": 1}}, "neighbours_Å": "O 1.85, O 2.04, O 2.13, O 2.24, O 2.41, O 2.47", "guest's_Bader_charge_e": 1.44, "cell's_moment_μB": 4.0, "guest's_Hirshfeld_moment_μB": 3.57, "highest_filled_level": {"over_the_film's_valence_edge_eV": 3.61, "share_on_the_guest": 0.9}, "atoms_within_3.6_Å_of_the_guest_xyz": "O 0.08 -1.84 -0.21; O 1.69 1.13 -0.22; O -0.66 2.02 0.05; O 0.42 -0.10 2.20; O -2.06 -0.38 1.19; O 0.11 0.97 -2.27; Ge 0.71 2.48 -1.25; Ge -1.12 -0.93 2.57; Ge -0.84 -3.04 0.59; Ge 3.28 0.42 -0.31; Ge -2.08 2.57 0.90; O -3.12 -0.58 -1.28; Ge -3.18 -1.40 0.25; O 3.27 -1.22 0.26"}}}, "+1": {"mean_from_its_crystal_eV": {"r²SCAN": -0.33, "r²SCAN+rVV10": -0.36, "PBEsol": 0.42}, "mean_from_the_free_atom_eV": {"r²SCAN": -4.96, "r²SCAN+rVV10": -5.25, "PBEsol": -5.24, "HSE06": -4.35, "DD-PBE0": -4.29}, "r²SCAN_lowest_sites": {"cell 1": {"from_its_crystal_eV": -0.31, "the_same_in_VASP_6.6.1_eV": -0.39, "charge_correction_in_that_eV": 0.33, "film's_bonds_changed": {"broken": {"Ge–O": 1}}, "neighbours_Å": "O 1.76, O 1.96, O 2.00, O 2.10, O 2.14", "guest's_Bader_charge_e": 1.85, "cell's_moment_μB": 5.0, "guest's_Hirshfeld_moment_μB": 4.08, "highest_filled_level": {"over_the_film's_valence_edge_eV": -0.1, "share_on_the_guest": 0.19}, "lowest_empty_level": {"over_the_film's_valence_edge_eV": 1.93, "share_on_the_guest": 0.87}, "atoms_within_3.6_Å_of_the_guest_xyz": "O 0.35 1.33 -1.10; O -0.72 -1.82 0.11; O -1.84 0.40 0.68; O 1.97 -0.57 0.43; O 0.04 -0.40 2.10; Ge -1.68 -1.21 1.79; Ge 1.61 -1.18 2.13; Ge 0.25 2.01 -2.70; O 1.31 -1.20 -2.97; Ge -3.15 1.56 0.36; Ge -0.87 -3.34 -0.77; Ge 3.59 0.01 -0.04"}, "cell 2": {"from_its_crystal_eV": -0.36, "charge_correction_in_that_eV": 0.34, "film's_bonds_changed": {"broken": {"Ge–O": 1}}, "neighbours_Å": "O 1.79, O 2.00, O 2.01, O 2.08, O 2.25", "guest's_Bader_charge_e": 1.84, "cell's_moment_μB": 5.0, "guest's_Hirshfeld_moment_μB": 4.07, "highest_filled_level": {"over_the_film's_valence_edge_eV": -0.18, "share_on_the_guest": 0.24}, "lowest_empty_level": {"over_the_film's_valence_edge_eV": 1.93, "share_on_the_guest": 0.86}, "atoms_within_3.6_Å_of_the_guest_xyz": "O 0.29 -1.77 0.03; O 1.79 0.88 0.12; O 0.16 0.89 -1.80; O -0.47 1.97 0.45; O -1.51 -0.39 1.62; O -2.56 -0.49 -0.71; Ge 0.95 2.44 -0.77; O 0.98 -0.12 2.77; Ge -2.77 -1.39 0.78; Ge -0.56 -0.93 3.02; Ge -0.44 -3.06 0.99; Ge -1.84 2.54 1.43; Ge 3.43 0.25 0.25; Ge 0.89 0.37 -3.32"}}}, "+2": {"mean_from_its_crystal_eV": {"r²SCAN": -0.12, "r²SCAN+rVV10": -0.18, "PBEsol": 0.72}, "mean_from_the_free_atom_eV": {"r²SCAN": -4.75, "r²SCAN+rVV10": -5.07, "PBEsol": -4.93, "HSE06": -4.83, "DD-PBE0": -5.32}, "r²SCAN_lowest_sites": {"cell 1": {"from_its_crystal_eV": -0.15, "the_same_in_VASP_6.6.1_eV": -0.12, "charge_correction_in_that_eV": 1.2, "film's_bonds_changed": "none", "neighbours_Å": "O 1.97, O 2.04, O 2.06, O 2.10, O 2.18", "guest's_Bader_charge_e": 1.47, "cell's_moment_μB": 4.0, "guest's_Hirshfeld_moment_μB": 3.59, "highest_filled_level": {"over_the_film's_valence_edge_eV": 1.19, "share_on_the_guest": 0.88}, "lowest_empty_level": {"over_the_film's_valence_edge_eV": 2.64, "share_on_the_guest": 0.73}, "atoms_within_3.6_Å_of_the_guest_xyz": "O -0.58 1.60 0.99; O 1.07 -1.47 -0.91; O 1.05 -0.54 1.68; O -1.54 -1.39 0.37; O -0.24 0.67 -2.06; O 2.62 0.73 0.00; Ge 2.63 -0.60 -1.15; O -2.60 1.15 -0.82; Ge -1.99 0.43 -2.29; Ge 2.47 0.54 1.76; Ge -1.90 2.44 0.10; Ge 0.75 -2.10 2.47; Ge -2.05 -2.42 -1.03; Ge 0.83 -3.21 -0.51; Ge -2.21 -1.50 2.04; Ge 0.11 2.38 2.49; O -2.33 -1.28 -2.32; Ge 0.88 0.32 -3.41"}, "cell 2": {"from_its_crystal_eV": -0.09, "charge_correction_in_that_eV": 1.14, "film's_bonds_changed": "none", "neighbours_Å": "O 1.97, O 2.03, O 2.07, O 2.28", "guest's_Bader_charge_e": 1.47, "cell's_moment_μB": 4.0, "guest's_Hirshfeld_moment_μB": 3.67, "highest_filled_level": {"over_the_film's_valence_edge_eV": 0.62, "share_on_the_guest": 0.9}, "lowest_empty_level": {"over_the_film's_valence_edge_eV": 2.22, "share_on_the_guest": 0.87}, "atoms_within_3.6_Å_of_the_guest_xyz": "O -1.38 0.91 -1.07; O -0.87 0.32 1.81; O 1.63 1.28 0.08; O 1.39 -0.53 -1.73; O 0.12 -2.02 2.00; Ge 2.54 0.79 -1.40; Ge -1.17 2.05 2.16; Ge 1.05 3.02 0.24; Ge -0.80 -0.97 3.08; Ge -1.64 0.62 -2.84; Ge -1.91 2.72 -0.65; O -0.92 -0.92 -3.16; O 0.35 2.87 1.84; O -0.28 3.36 -0.88"}}}, "+3": {"mean_from_its_crystal_eV": {"r²SCAN": 1.34, "r²SCAN+rVV10": 1.23, "PBEsol": 1.92}, "mean_from_the_free_atom_eV": {"r²SCAN": -3.29, "r²SCAN+rVV10": -3.65, "PBEsol": -3.74, "HSE06": -3.18, "DD-PBE0": -3.64}, "r²SCAN_lowest_sites": {"cell 1": {"from_its_crystal_eV": 1.34, "the_same_in_VASP_6.6.1_eV": 1.25, "charge_correction_in_that_eV": 2.46, "film's_bonds_changed": {"made": {"Ge–O": 1}}, "neighbours_Å": "O 1.93, O 1.97, O 2.05, O 2.06, O 2.08, O 2.38", "guest's_Bader_charge_e": 1.89, "cell's_moment_μB": 5.0, "guest's_Hirshfeld_moment_μB": 4.11, "lowest_empty_level": {"over_the_film's_valence_edge_eV": -0.12, "share_on_the_guest": 0.84}, "atoms_within_3.6_Å_of_the_guest_xyz": "O -0.41 1.60 1.00; O -1.35 -1.34 0.51; O 0.27 0.67 -1.92; O 1.11 -1.56 -0.75; O 1.12 -0.47 1.69; O -1.98 0.94 -0.92; O 2.67 0.67 -0.05; Ge -1.42 0.33 -2.57; Ge -1.71 2.43 -0.06; Ge 2.71 -0.78 -1.06; Ge 2.60 0.57 1.73; Ge -1.84 -2.42 -0.92; O -1.75 -1.38 -2.29; Ge -2.12 -1.47 2.19; Ge 0.85 -1.99 2.61; Ge 0.96 -3.31 -0.26; Ge 0.28 2.40 2.49"}, "cell 2": {"from_its_crystal_eV": 1.34, "charge_correction_in_that_eV": 2.18, "film's_bonds_changed": {"broken": {"Ge–O": 1}, "made": {"Ge–O": 2}}, "neighbours_Å": "O 1.76, O 2.01, O 2.02, O 2.12, O 2.14", "guest's_Bader_charge_e": 1.83, "cell's_moment_μB": 5.0, "guest's_Hirshfeld_moment_μB": 4.06, "lowest_empty_level": {"over_the_film's_valence_edge_eV": 0.27, "share_on_the_guest": 0.88}, "atoms_within_3.6_Å_of_the_guest_xyz": "O -0.93 0.27 -1.48; O -1.17 -0.95 1.33; O 0.13 1.71 1.07; O 0.88 -1.93 0.00; O 1.99 0.17 0.76; Ge 1.49 1.18 2.15; Ge 2.53 -1.52 0.56; Ge 0.18 -3.00 -1.25; Ge -2.23 -2.32 0.68; Ge -0.85 -0.61 3.12; O 0.49 -1.99 -2.59; O 0.75 0.08 3.26; Ge -1.07 0.92 -3.13; O -1.40 -3.21 -0.58"}}}}, "charges_with_no_value": {"−1": "In r²SCAN an electron lies in the film, away from the guest, in most or all of the cells."}, "run_times": ["relaxations with a learned potential, and not DFT, 20 runs (109 atoms): 3 to 21 s each on one shared H100.", "relaxations at each charge, in r²SCAN at the searches' cutoff, in our DFT code, 2 runs (109 atoms): 328 to 344 s each on one H100.", "single points in r²SCAN, then r²SCAN+rVV10, then PBEsol, with the search for lower states, in our DFT code, 10 runs (108 to 109 atoms): 54 to 667 s each on 8 vCPUs (AMD EPYC, AMD EPYC 9755).", "single points in HSE06, then DD-PBE0, with the search for lower states, in our DFT code, 2 runs (108 atoms): 15 s each on one H200.", "single points in HSE06, then DD-PBE0, with the search for lower states, in our DFT code, 4 runs (109 atoms): 1,226 to 2,665 s each on 16 vCPUs (AMD EPYC 9755).", "relaxations of the film with the guest taken out, in r²SCAN at the searches' cutoff, in our DFT code, 2 runs (108 atoms): 538 to 746 s each on 4 vCPUs (AMD EPYC 9755).", "single points in HSE06, then DD-PBE0, with the search for lower states, in our DFT code, 4 runs (109 atoms): 49 to 75 s each on one H100.", "the free atom in r²SCAN, in our DFT code (1 atoms): 56 s on 8 vCPUs (AMD EPYC).", "the free atom in r²SCAN+rVV10, in our DFT code (1 atoms): 90 s on 8 vCPUs (AMD EPYC).", "the free atom in PBEsol, in our DFT code (1 atoms): 75 s on 8 vCPUs (AMD EPYC).", "the free atom in HSE06, in our DFT code (1 atoms): 60 s on 8 vCPUs (AMD EPYC).", "the free atom in DD-PBE0, in our DFT code (1 atoms): 260 s on 8 vCPUs (AMD EPYC 9755).", "the guest's own crystal, relaxed in r²SCAN, in our DFT code (1 atoms): 8 s on 8 vCPUs (AMD EPYC).", "the guest's own crystal, relaxed in r²SCAN+rVV10, in our DFT code (1 atoms): 10 s on 8 vCPUs (AMD EPYC).", "the guest's own crystal, relaxed in PBEsol, in our DFT code (1 atoms): 7 s on 8 vCPUs (AMD EPYC)."]}